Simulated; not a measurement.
{"subject": "A step of wet etching: the Si–Si bond of Si(OH)₃–SiH₂F, attacked in water by H₂O₂, as an oxidant, with 3 further water molecules", "context": "The cluster is a free molecule that stands for one site of silicon, with no lattice to hold it. The etchant is met in peroxide baths. Clusters and etchants are crossed systematically, so this needn't be a workable etch, and one step's rate isn't a film's etch rate.", "cluster_smiles": "O[Si:1](O)(O)[SiH2:2]F", "etchant_smiles": "[OH:3][OH:4]", "numbered_atoms": "1 is the centre, 2 leaves it, and 3 or an atom like it attacks, and parts from 4. Protons on N, O, S and halogens are free to move, so the names are of the starting forms.", "total_charge": 0, "method": {"search": "A learned potential (OrbMol-v2), with a correction for the solvent that we fitted to DFT, searched at random for the complexes, intermediates and saddles, with protons passing directly or by way of the other molecules. It kept only paths on which the named etchant breaks the named bond, though a water may bind the centre too, and which leave the cluster's other bonds whole. So an attack by another of the molecules, on another bond or on a capping group may be faster. Most of that search ran on a quicker network that we taught to copy the potential, which then refined the lowest. All structures are closed shells, so no path by way of radicals, or of the solid's own electrons and holes, was searched.", "structures_and_vibrations": "B3LYP-D4 in PySCF, in a C-PCM continuum of water with SMD's radii (but at least 2 Å for metals), then converged the lowest candidates, followed each saddle downhill to both its ends by relaxations in short steps, and gave the vibrations, by differences of its forces. Its basis is def2-SVP on H to F, and def2-TZVP on heavier atoms without the main groups' f functions, with diffuse functions on N, chalcogens and halogens. Every structure, vibration and energy here is from DFT or beyond. ", "energies": "Final energies are single points by PySCF, in the def2-TZVPD basis with density fitting, in SMD's continuum of water at 25 °C, with SMD18's radii for Br and I and at least 2 Å for each metal. Elements past Kr have def2's scalar-relativistic core potentials, and there is no other relativity, no spin–orbit coupling and no counterpoise correction. The second continuum is C-PCM, with 1.2 times the van der Waals radii (1.32 Å for H, and at least 2.4 Å for metals) and no surface tensions. The values in a vacuum are on the same structures. There most ions with two or more negative charges don't bind their last electrons, which only the basis holds in. CCSD(T) is a composite estimate of its basis limit in a vacuum, with ωB97M-V's solvation energy added: Hartree–Fock in quadruple zeta, MP2's correlation extrapolated from triple and quadruple zeta (both by PySCF), and Psi4's DLPNO-CCSD(T) less its local MP2 in triple zeta, with its normal cut-offs, but for a tight one on pairs and looser ones on triples. The bases are jun-cc-pV(n+d)Z for H, B to F and Al to Cl, cc-pwCVnZ for the d block, and aug-cc-pwCVnZ less its highest diffuse shell for the heavier p block, with core potentials from Cu on. The d block's outer cores and the heavier p block's d shells are correlated, and other cores are frozen. On 14 small reactions of ours, the local approximation was 0.014 eV (0.6% of their mean size) from canonical CCSD(T) on average, and at most 0.04 eV (3%), and bound every complex a little too weakly.", "charges_and_bond_orders": "Charges, Wiberg's bond orders (both in intrinsic atomic orbitals) and frontier levels are ωB97M-V's in SMD. Atoms are numbered by their lines in that point's own structure, and angles are in degrees.", "free_energies": "A free energy adds to each method's energy the zero-point and thermal terms of a rigid rotor and harmonic oscillator, with Grimme's free-rotor entropy for soft modes, at 1 mol/L. Each state is the lowest arrangement that was found for it, with no symmetry number or entropy of conformers, so values are for one bond. Changes of conformer and of hydrogen bonds, the moves of protons away from an intermediate's centre or within the reactants' and products' complexes, and a metal's uptake of water are all taken to be fast.", "barriers_and_rates": "The barrier is the largest rise in free energy along the path, from the separate reactants, their complex, or any intermediate that is reached before that rise's top. B3LYP-D4, with estimated thermal terms, judges which minima off the path are so reached. But where such a minimum seemed deep enough to raise the barrier, and its way in lay within about 30 kJ/mol of that top, ωB97M-V at 25 °C settles it for all methods. Every method's barrier is along the path that is lowest by ωB97M-V, which needn't be its own lowest. Rates are Eyring's, with no tunnelling or recrossing. The continuum is that of pure water at 25 °C at every temperature, which is a rough stand-in for a hot or concentrated bath, and its own entropy is counted in the energy. Bringing molecules together costs a gas's entropy here, so a barrier from the separate reactants probably grows too fast with temperature, by roughly 15 kJ/mol in 100 K, and these rates give no reliable activation energy."}, "known_errors": "These calculations missed their check against measurements, in every method. On 31 measured rates of molecules in water, ωB97M-V's barriers are 13 kJ/mol (17%) off on average, which is over a hundredfold in rate. It orders 49 of 53 clearly different pairs of molecules' rates rightly, but its differences are about as far off as the measured ones are large. Against 19 etch rates of Si, Ge and their compounds, each taken as one site's barrier, it's 27 kJ/mol (30%) off, and orders only 16 of 21 clear pairs rightly, so it doesn't predict selectivities. Its 22 activation energies are 30 kJ/mol (51%) too low on average. No molecule tested an oxidation, fluoride's attack on Si, or any bond of Si or Ge but Si–O, and nothing tested HfO₂, ZrO₂, a low-k film or any III–V compound but AlN. For Si–Si and Si–H bonds, ωB97M-V's barriers are 4 kJ/mol (5%) off on average against five etch rates of silicon, in baths with no oxidant. In our oxidations by peroxides, ωB97M-V is on average 14 kJ/mol (about 12% of the barrier) above CCSD(T) at 100 highest saddles whose O–O is over 1.7 Å, by up to 49, but on average level with it at 292 shorter ones. So a barrier with a long O–O is probably too high, and its choice between two mechanisms with unlike O–O lengths is unreliable. The products' complex is the lowest oxidised form that was found, which may lie further steps beyond the last saddle. In our own tests, three new searches in place of the one, with an earlier and less thorough way of following them up, moved 102 barriers by 4 kJ/mol (6%) on average, 13 of them by over 10, and by at most 26. Converging and vibrating the structures again in a triple-zeta basis on every atom moved 21 smaller cases' barriers by 1.2 kJ/mol (1.4%) on average, and by at most 4. The forces leave out the grid's response. Adding it, on a finer grid, moved 34 structures' free energies by 0.3 kJ/mol on average (0.4% of a typical barrier), and by at most 3.", "separate_reactants": {"about": "The zero of every level is the cluster alone at 1 mol/L, and the etchant together with its waters at 1 mol/L, each in the continuum.", "cluster": {"centre": "Si2", "centre's_charge": 1.54, "centre's_neighbours": [{"atoms": "Si2–Si5", "group": "SiH₂(F), which leaves", "length_ang": 2.346, "bond_order": 0.87, "charge": 0.83}, {"atoms": "Si2–O1", "group": "OH", "length_ang": 1.644, "bond_order": 0.74, "charge": -0.91, "hydrogen_bonds_accepted": 0, "angle_from_the_leaving_atom": 114}, {"atoms": "Si2–O3", "group": "OH", "length_ang": 1.644, "bond_order": 0.74, "charge": -0.91, "hydrogen_bonds_accepted": 0, "angle_from_the_leaving_atom": 113}, {"atoms": "Si2–O4", "group": "OH", "length_ang": 1.642, "bond_order": 0.76, "charge": -0.91, "hydrogen_bonds_accepted": 0, "angle_from_the_leaving_atom": 103}], "highest_filled_eV": -10.159, "lowest_empty_eV": 0.676}, "etchant_with_its_waters": {"molecules": "H₂O₂ + 3 H₂O", "highest_filled_eV": -10.452}}, "mechanism": "oxidation in several steps", "lowest_path_found": [{"point": "the reactants' complex", "molecules": "Si₂H₅O₃F + H₂O₂ + 3 H₂O", "free_energy_at_25_C_kJ_per_mol": {"ωB97M-V": 12.7, "PBE0-D3(BJ)": 11.6, "r²SCAN-D4": 7.7, "LC-ωPBE-D3(BJ)": 16.1, "CCSD(T)": 18.7, "ωB97M-V in C-PCM": 9.3}, "energy_without_thermal_terms_by_ωB97M-V_kJ_per_mol": -53.3, "centre": "Si2", "centre's_charge": 1.51, "centre's_neighbours": [{"atoms": "Si2–Si5", "group": "SiH₂(F), which leaves", "length_ang": 2.35, "bond_order": 0.87, "charge": 0.8}, {"atoms": "Si2–O1", "group": "OH", "length_ang": 1.65, "bond_order": 0.74, "charge": -0.91, "hydrogen_bonds_accepted": 0, "angle_from_the_leaving_atom": 113}, {"atoms": "Si2–O3", "group": "OH", "length_ang": 1.641, "bond_order": 0.76, "charge": -0.93, "hydrogen_bonds_accepted": 0, "angle_from_the_leaving_atom": 113}, {"atoms": "Si2–O4", "group": "OH", "length_ang": 1.649, "bond_order": 0.74, "charge": -0.91, "hydrogen_bonds_accepted": 1, "angle_from_the_leaving_atom": 106}]}, {"point": "saddle 1", "what": "Between the two ends of its descents, Si5–O8 forms and H19 moves from O8 to O9.", "unstable_mode_per_cm": "492i", "that_mode_mostly_changes": ["O8–H19", "O9–H19"], "free_energy_at_25_C_kJ_per_mol": {"ωB97M-V": 32.9, "PBE0-D3(BJ)": 26.7, "r²SCAN-D4": 19.0, "LC-ωPBE-D3(BJ)": 32.2, "CCSD(T)": 47.4, "ωB97M-V in C-PCM": 33.6}, "energy_without_thermal_terms_by_ωB97M-V_kJ_per_mol": -28.2, "note": "By ωB97M-V, with the thermal terms, it lies under a neighbouring minimum, and so is no barrier from that side.", "centre": "Si2", "centre's_charge": 1.48, "centre's_neighbours": [{"atoms": "Si2–Si5", "group": "SiH₂(F)(O), which leaves", "length_ang": 2.347, "bond_order": 0.87, "charge": 0.82}, {"atoms": "Si2–O1", "group": "OH", "length_ang": 1.654, "bond_order": 0.74, "charge": -0.91, "hydrogen_bonds_accepted": 0, "angle_from_the_leaving_atom": 115}, {"atoms": "Si2–O3", "group": "OH", "length_ang": 1.663, "bond_order": 0.73, "charge": -0.88, "hydrogen_bonds_accepted": 1, "angle_from_the_leaving_atom": 107}, {"atoms": "Si2–O4", "group": "OH", "length_ang": 1.657, "bond_order": 0.72, "charge": -0.9, "hydrogen_bonds_accepted": 1, "angle_from_the_leaving_atom": 113}], "other_changing_bonds": [{"atoms": "Si5–O8", "length_ang": 2.054, "bond_order": 0.32}, {"atoms": "O8–H19", "length_ang": 1.245, "bond_order": 0.39}, {"atoms": "O9–H19", "length_ang": 1.179, "bond_order": 0.45}]}, {"point": "intermediate 1", "what": "an intermediate with the bond whole", "molecules": "Si₂H₆O₅F⁻ + H₃O⁺ + 2 H₂O", "free_energy_at_25_C_kJ_per_mol": {"ωB97M-V": 42.0, "PBE0-D3(BJ)": 35.8, "r²SCAN-D4": 28.4, "LC-ωPBE-D3(BJ)": 42.3, "CCSD(T)": 56.8, "ωB97M-V in C-PCM": 45.8}, "energy_without_thermal_terms_by_ωB97M-V_kJ_per_mol": -28.5, "centre": "Si2", "centre's_charge": 1.47, "centre's_neighbours": [{"atoms": "Si2–Si5", "group": "SiH₂(F)(O), which leaves", "length_ang": 2.353, "bond_order": 0.87, "charge": 0.84}, {"atoms": "Si2–O1", "group": "OH", "length_ang": 1.656, "bond_order": 0.74, "charge": -0.91, "hydrogen_bonds_accepted": 0, "angle_from_the_leaving_atom": 117}, {"atoms": "Si2–O3", "group": "OH", "length_ang": 1.662, "bond_order": 0.73, "charge": -0.88, "hydrogen_bonds_accepted": 1, "angle_from_the_leaving_atom": 108}, {"atoms": "Si2–O4", "group": "OH", "length_ang": 1.665, "bond_order": 0.71, "charge": -0.91, "hydrogen_bonds_accepted": 1, "angle_from_the_leaving_atom": 111}]}, {"point": "saddle 2", "what": "Between the two ends of its descents, Si2–O8 forms, Si5–O7 forms, Si2–Si5 breaks, O7–O8 breaks and H24 moves from O11 to O7.", "unstable_mode_per_cm": "383i", "that_mode_mostly_changes": ["O7–O8", "Si2–O8"], "free_energy_at_25_C_kJ_per_mol": {"ωB97M-V": 65.6, "PBE0-D3(BJ)": 57.2, "r²SCAN-D4": 29.7, "LC-ωPBE-D3(BJ)": 81.2, "CCSD(T)": 74.8, "ωB97M-V in C-PCM": 66.4}, "energy_without_thermal_terms_by_ωB97M-V_kJ_per_mol": 14.1, "centre": "Si2", "centre's_charge": 1.49, "centre's_neighbours": [{"atoms": "Si2–Si5", "group": "SiH₂(F)(O), which leaves", "length_ang": 2.422, "bond_order": 0.7, "charge": 0.95}, {"atoms": "Si2–O1", "group": "OH", "length_ang": 1.654, "bond_order": 0.73, "charge": -0.92, "hydrogen_bonds_accepted": 0, "angle_from_the_leaving_atom": 119}, {"atoms": "Si2–O3", "group": "OH", "length_ang": 1.656, "bond_order": 0.73, "charge": -0.92, "hydrogen_bonds_accepted": 0, "angle_from_the_leaving_atom": 112}, {"atoms": "Si2–O4", "group": "OH", "length_ang": 1.667, "bond_order": 0.71, "charge": -0.88, "hydrogen_bonds_accepted": 1, "angle_from_the_leaving_atom": 107}, {"atoms": "Si2–O8", "group": "O(O)(Si)", "length_ang": 2.475, "bond_order": 0.17, "charge": -0.56, "hydrogen_bonds_accepted": 0, "angle_from_the_leaving_atom": 43}], "other_changing_bonds": [{"atoms": "Si5–O7", "length_ang": 2.894, "bond_order": 0.06}, {"atoms": "Si5–O8", "length_ang": 1.793, "bond_order": 0.53}, {"atoms": "O7–O8", "length_ang": 1.59, "bond_order": 0.78}, {"atoms": "O7–H24", "length_ang": 1.056, "bond_order": 0.59}, {"atoms": "O11–H24", "length_ang": 1.45, "bond_order": 0.24}]}, {"point": "the products' complex", "molecules": "Si₂H₅O₄F + 4 H₂O", "free_energy_at_25_C_kJ_per_mol": {"ωB97M-V": -569.8, "PBE0-D3(BJ)": -549.1, "r²SCAN-D4": -566.4, "LC-ωPBE-D3(BJ)": -556.0, "CCSD(T)": -577.7, "ωB97M-V in C-PCM": -573.0}, "energy_without_thermal_terms_by_ωB97M-V_kJ_per_mol": -635.5, "centre": "Si2", "centre's_charge": 1.94, "centre's_neighbours": [{"atoms": "Si2–Si5", "group": "SiH₂(F)(O), which leaves", "length_ang": 3.148, "bond_order": 0, "charge": 1.47}, {"atoms": "Si2–O1", "group": "OH", "length_ang": 1.641, "bond_order": 0.73, "charge": -0.92, "hydrogen_bonds_accepted": 1}, {"atoms": "Si2–O3", "group": "OH", "length_ang": 1.629, "bond_order": 0.77, "charge": -0.93, "hydrogen_bonds_accepted": 0}, {"atoms": "Si2–O4", "group": "OH", "length_ang": 1.615, "bond_order": 0.8, "charge": -0.94, "hydrogen_bonds_accepted": 0}, {"atoms": "Si2–O7", "group": "O(Si)", "length_ang": 1.647, "bond_order": 0.67, "charge": -1.02, "hydrogen_bonds_accepted": 0}]}], "barrier": {"at_25_C_kJ_per_mol": {"ωB97M-V": 65.6, "PBE0-D3(BJ)": 57.2, "r²SCAN-D4": 29.7, "LC-ωPBE-D3(BJ)": 81.2, "CCSD(T)": 74.8, "ωB97M-V in C-PCM": 66.4}, "range_over_the_methods_kJ_per_mol": 51.5, "that_range_as_percent_of_ωB97M-V's_barrier": 78, "by_ωB97M-V_it_runs": "from the separate reactants to saddle 2", "its_parts_by_ωB97M-V_kJ_per_mol": {"energy_in_a_vacuum": 0.4, "the_continuum": 13.8, "zero_point_energy": -0.1, "thermal_enthalpy": -0.1, "minus_T_times_entropy": 51.7}, "the_same_rise_by_the_structures'_B3LYP-D4_kJ_per_mol": 57.9}, "rates": [{"celsius": 25, "barrier_by_ωB97M-V_kJ_per_mol": 65.6, "log10_of_the_rate_per_second_with_1_mol_per_L_of_etchant": {"ωB97M-V": 1.3, "PBE0-D3(BJ)": 2.8, "r²SCAN-D4": 7.6, "LC-ωPBE-D3(BJ)": -1.4, "CCSD(T)": -0.3, "ωB97M-V in C-PCM": 1.2}, "log10_of_the_dilute_rate_constant_from_the_separate_reactants_by_ωB97M-V_L_per_mol_s": 1.3}, {"celsius": 80, "barrier_by_ωB97M-V_kJ_per_mol": 75.9, "log10_of_the_rate_per_second_with_1_mol_per_L_of_etchant": {"ωB97M-V": 1.6, "PBE0-D3(BJ)": 2.9, "r²SCAN-D4": 6.9, "LC-ωPBE-D3(BJ)": -0.7, "CCSD(T)": 0.3, "ωB97M-V in C-PCM": 1.5}}], "net_reaction": {"about": "That bond's reaction with the neutral reagent, between separate molecules in the continuum with no explicit water, each at 1 mol/L but for water, which is pure. The path's own products may differ from these, as by taking up water. Against eight measured equilibria, ωB97M-V's net reactions are 28 kJ/mol (109%) too favourable for the four in which HF replaces a borate's OH, and 6 (47%) off on average for the rest.", "smiles": "OO + O[Si](O)(O)[SiH2]F >> O + O[Si](O)(O)O[SiH2]F", "free_energy_at_25_C_kJ_per_mol": {"ωB97M-V": -582.2, "PBE0-D3(BJ)": -556.6, "r²SCAN-D4": -573.4, "LC-ωPBE-D3(BJ)": -569.8, "CCSD(T)": -593.9, "ωB97M-V in C-PCM": -584.1}, "energy_without_thermal_terms_by_ωB97M-V_kJ_per_mol": -600.5}, "other_saddles_or_held_points": {"about": "These are the structures' own B3LYP-D4 energies, with no thermal terms, above the reactants' complex. None is on the paths above.", "list": [{"between": ["an adduct", "an adduct"], "is_a_saddle": true, "energy_kJ_per_mol": 56.1, "changing_bonds_ang": ["O–H 1.20", "O–H 1.22"]}, {"between": ["the reactants' complex", "an adduct"], "is_a_saddle": true, "energy_kJ_per_mol": 71.7, "changing_bonds_ang": ["Si–O 2.03", "O–H 1.24", "O–H 1.18"]}, {"between": ["the products' complex", "an adduct"], "is_a_saddle": true, "energy_kJ_per_mol": 72.4, "changing_bonds_ang": ["Si–Si 2.46", "O–H 1.51", "Si–O 2.40", "O–O 1.63", "O–H 1.04"]}, {"between": ["the products' complex", "an adduct"], "is_a_saddle": true, "energy_kJ_per_mol": 74.0, "changing_bonds_ang": ["Si–Si 2.42", "O–H 1.04", "Si–O 2.08", "O–O 1.62", "O–H 2.75", "O–H 1.51"]}]}, "starts_in_the_search": 8044, "series": ["Si(OH)₃ bound to a substituted Si, in which what changes is the group that leaves", "Si(OH)₃–SiH₂F with each etchant"], "structures_ang": {"the separate cluster": ["O 0.742 -1.459 -1.174", "Si 0.219 -0.601 0.128", "O -0.886 -1.644 0.756", "O 1.424 -0.220 1.176", "Si -0.684 1.492 -0.430", "F -1.944 1.254 -1.452", "H 1.444 -1.086 -1.727", "H -1.352 -1.399 1.570", "H 1.987 -0.911 1.560", "H -1.230 2.214 0.743", "H 0.280 2.358 -1.150"], "the reactants' complex": ["O 1.540 2.416 1.774", "Si 0.517 1.241 1.230", "O 1.467 -0.095 1.317", "O 0.009 1.518 -0.314", "Si -1.430 1.062 2.534", "F -1.200 2.079 3.825", "O -1.954 -0.641 0.601", "O -2.148 -0.073 -0.707", "O 0.745 -1.849 -2.529", "O 1.588 0.791 -2.305", "O 0.179 -2.187 0.124", "H 1.209 3.324 1.836", "H 0.239 -3.113 0.403", "H 0.628 1.309 -1.077", "H -1.620 -0.256 3.179", "H -2.671 1.577 1.915", "H -1.249 -1.331 0.443", "H -1.422 0.604 -0.735", "H 1.400 -2.453 -2.914", "H -0.044 -1.947 -3.087", "H 1.309 -0.141 -2.467", "H 1.425 1.257 -3.139", "H 0.389 -2.167 -0.843", "H 1.093 -0.927 0.937"], "saddle 1": ["O 0.713 1.891 -2.574", "Si 0.318 0.913 -1.300", "O -1.339 0.844 -1.174", "O 0.931 1.715 0.014", "Si 1.096 -1.296 -1.460", "F 0.823 -1.429 -3.148", "O 2.312 -0.377 1.092", "O 1.373 -1.348 0.574", "O -0.562 -1.049 2.002", "O -2.545 -1.200 0.263", "O -0.521 1.577 2.409", "H 0.395 1.641 -3.455", "H -1.861 1.661 -1.233", "H -3.403 -0.922 0.619", "H 2.562 -1.502 -1.522", "H 0.208 -2.423 -1.082", "H 3.175 -0.784 0.895", "H 1.627 1.198 0.480", "H 0.385 -1.208 1.318", "H -1.360 -1.173 1.400", "H -0.576 -0.072 2.238", "H -2.237 -0.450 -0.297", "H -0.112 1.808 1.546", "H -1.402 1.982 2.392"], "intermediate 1": ["O 0.441 1.905 -2.606", "Si 0.244 0.908 -1.299", "O -1.406 0.870 -1.104", "O 0.939 1.646 0.021", "Si 1.010 -1.307 -1.510", "F 0.660 -1.393 -3.205", "O 2.346 -0.508 0.900", "O 1.337 -1.429 0.410", "O -0.590 -1.071 1.984", "O -2.584 -1.150 0.351", "O -0.419 1.477 2.444", "H 1.335 2.217 -2.815", "H -1.920 1.687 -1.209", "H -3.426 -0.867 0.741", "H 2.471 -1.510 -1.699", "H 0.103 -2.439 -1.177", "H 3.173 -0.870 0.532", "H 1.628 1.076 0.436", "H 0.230 -1.245 1.345", "H -1.423 -1.159 1.394", "H -0.548 -0.082 2.235", "H -2.292 -0.402 -0.223", "H -0.024 1.733 1.579", "H -1.284 1.913 2.474"], "saddle 2": ["O -2.299 0.589 -1.600", "Si -2.158 0.109 -0.023", "O -3.753 -0.169 0.323", "O -1.608 1.366 0.924", "Si -0.782 -1.817 0.492", "F -2.096 -2.533 1.358", "O 1.685 -0.977 -0.767", "O 0.163 -0.631 -0.464", "O 0.739 1.515 2.361", "O 1.817 -0.086 -3.179", "O 2.762 0.559 0.892", "H -1.466 0.738 -2.073", "H -3.940 -0.666 1.133", "H 2.695 0.239 -3.436", "H -0.619 -2.959 -0.446", "H 0.142 -1.843 1.658", "H 1.780 -0.606 -1.718", "H -2.175 2.147 1.037", "H 0.612 0.967 3.150", "H 3.191 1.322 0.473", "H -0.108 1.443 1.861", "H 1.225 0.675 -3.293", "H 2.018 0.934 1.444", "H 2.175 -0.315 -0.106"], "the products' complex": ["O 1.221 0.038 -0.224", "Si 0.141 1.169 0.276", "O 0.306 1.551 1.851", "O 0.347 2.533 -0.564", "Si -2.346 -0.729 -0.074", "F -2.566 -1.322 1.428", "O -1.370 0.557 0.039", "O 1.134 -2.134 1.336", "O -0.319 -0.733 3.258", "O 1.299 -0.361 -2.966", "O 0.547 2.263 -3.215", "H 1.260 -0.809 0.305", "H 0.089 0.829 2.487", "H 0.426 2.486 -1.559", "H -3.672 -0.310 -0.552", "H -1.731 -1.817 -0.854", "H -0.205 -0.825 4.217", "H 2.001 -2.435 1.648", "H 0.688 -1.759 2.129", "H -1.246 -0.969 3.081", "H 1.284 -0.332 -1.981", "H 0.596 -0.983 -3.209", "H 1.276 2.774 -3.599", "H 0.840 1.318 -3.258"]}, "run_times": ["search by a learned potential (OrbMol-v2) plus a model of solvation (24 atoms): 649 s on 32 vCPUs (AMD EPYC).", "convergence of saddles, with the descents to their ends, by B3LYP-D4 in C-PCM water, in PySCF, 6 runs (24 atoms): 397 to 1,521 s each on 8 vCPUs (AMD EPYC, Intel Xeon).", "relaxation of the lowest candidates by B3LYP-D4 in C-PCM water, in PySCF, 4 runs (24 atoms): 57 to 371 s each on 8 vCPUs (Intel Xeon).", "vibrations by B3LYP-D4 in C-PCM water, in PySCF, 5 runs (24 atoms): 513 to 677 s each on 16 vCPUs (AMD EPYC, Intel Xeon).", "def2-TZVPD single points in PySCF, in four functionals in SMD water, and in ωB97M-V also in C-PCM and a vacuum, 14 runs (3 to 24 atoms): 18 to 1,013 s each on 4 vCPUs (AMD EPYC, Intel Xeon).", "search by a learned potential (OrbMol-v2) plus a model of solvation, 3 runs (11 to 13 atoms): 45 to 121 s each on 16 vCPUs (AMD EPYC, Intel Xeon).", "relaxation of the lowest candidates by B3LYP-D4 in C-PCM water, in PySCF, 5 runs (3 to 13 atoms): 17 to 294 s each on 4 vCPUs (AMD EPYC, Intel Xeon).", "vibrations by B3LYP-D4 in C-PCM water, in PySCF, 5 runs (3 to 13 atoms): 7 to 275 s each on 4 vCPUs (AMD EPYC, Intel Xeon).", "search by a learned potential (OrbMol-v2) plus a model of solvation, 2 runs (3 to 4 atoms): 10 to 60 s each on 4 vCPUs (AMD EPYC)."]}